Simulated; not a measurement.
{"series": "on several surfaces: SiHMe(OEt)₂ binds at X–H and loses OEt as EtOH", "what_changes": "the surface", "about": "These values are gathered from the members' own records, and the series may have further members that aren't given here. A pair of members is compared in the methods that have both. The methods disagree on it if two put it in opposite orders, each by more than any stated margin, and it's otherwise too close to tell if one is within that margin. Signs are counted likewise. A percentage is null where the mean size is within the margin. Agreement between methods doesn't show that they're right.", "quantities": [{"quantity": "the barrier from the lowest earlier minimum on the surface to the saddle, in eV", "methods_and_checks": [{"for": ["Si(100)-(2×1), with one H on each dimer atom"], "about": "Plane-wave PAW DFT on slabs in VASP 6.6.1, with no zero-point terms. A learned potential proposed the structures, r²SCAN+rVV10 converged them, and any other method is a single point on those. This sort of step hasn't been checked against measurements. Where 17 of our saddles' energies from the gas were set against experiments, mostly for small molecules on silicon and metals, r²SCAN+rVV10 was off by 0.38 eV on average (70% of their mean size), and too low in 16. On the same structures the error was 0.30 eV (55%) in rev-vdW-DF2, 0.28 eV (51%) in RPBE. These checks, and any counts of repeated searches, are from calculations in our DFT code, another code. On our DFT code's structures for 81 cases, VASP's barriers and energies differed from that code's by a mean 0.016 eV in r²SCAN+rVV10 (1.4% of their mean size), by 0.009 eV or less in HSE06-D3(BJ) and RPBE (under 1%), and by 0.031 eV in rev-vdW-DF2 (3%). In the 38 quickest of 64 cases that were repeated whole, r²SCAN+rVV10's values differed by a median 0.013 eV (1%). But three of those searches ended with another path or site, and had values up to fourfold, or 1.5 eV, apart. RPBE has no dispersion term, so can put a state that dispersion binds, as it does a large adsorbed molecule, far too high. The methods' agreement is therefore also counted without it. A value “on a cluster” is a hybrid's on the slab, corrected to the named method on a cluster that is cut from it, and so isn't independent of that hybrid's."}, {"for": ["hydroxylated α-Al₂O₃(0001), with 15.3 bridging OH per nm²"], "about": "Plane-wave PAW DFT on slabs in VASP 6.6.1, with no zero-point terms. A learned potential proposed the structures, r²SCAN+rVV10 converged them, and any other method is a single point on those. This sort of step missed our check against measurements. Against 4 measured apparent activation energies, of silanes with silica's OH and of water with Al–CH₃, with zero-point terms added, r²SCAN+rVV10 was off by 0.27 eV on average (31% of their mean size), and too low in 2. On the same structures the error was 0.26 eV (30%) in HSE06-D3(BJ), 0.28 eV (33%) in rev-vdW-DF2, 0.48 eV (56%) in RPBE. Of 5 differences over 0.3 eV between those cases, r²SCAN+rVV10 had the right sign in 3, and was off by 0.45 eV (55%) on average. One reference was measured in supercritical CO₂, and one is our slope through two measured rates. No barrier of a metal precursor, or on a nitride, was checked. As a rough test of energies, one molecule's ligand exchanges in r²SCAN+rVV10 released this share of a whole cycle's measured heat, which includes the film's condensation: 72% for Al₂O₃. These checks, and any counts of repeated searches, are from calculations in our DFT code, another code. On our DFT code's structures for 81 cases, VASP's barriers and energies differed from that code's by a mean 0.016 eV in r²SCAN+rVV10 (1.4% of their mean size), by 0.009 eV or less in HSE06-D3(BJ) and RPBE (under 1%), and by 0.031 eV in rev-vdW-DF2 (3%). In the 38 quickest of 64 cases that were repeated whole, r²SCAN+rVV10's values differed by a median 0.013 eV (1%). But three of those searches ended with another path or site, and had values up to fourfold, or 1.5 eV, apart. RPBE has no dispersion term, so can put a state that dispersion binds, as it does a large adsorbed molecule, far too high. The methods' agreement is therefore also counted without it."}, {"for": ["α-cristobalite SiO₂(101) with 4.9 single silanols per nm²", "β-Si₃N₄(0001) with 6.0 NH₂ and 6.0 NH per nm²"], "about": "Plane-wave PAW DFT on slabs in VASP 6.6.1, with no zero-point terms. A learned potential proposed the structures, r²SCAN+rVV10 converged them, and any other method is a single point on those. This sort of step missed our check against measurements. Against 4 measured apparent activation energies, of silanes with silica's OH and of water with Al–CH₃, with zero-point terms added, r²SCAN+rVV10 was off by 0.27 eV on average (31% of their mean size), and too low in 2. On the same structures the error was 0.26 eV (30%) in HSE06-D3(BJ), 0.28 eV (33%) in rev-vdW-DF2, 0.48 eV (56%) in RPBE. Of 5 differences over 0.3 eV between those cases, r²SCAN+rVV10 had the right sign in 3, and was off by 0.45 eV (55%) on average. One reference was measured in supercritical CO₂, and one is our slope through two measured rates. No barrier of a metal precursor, or on a nitride, was checked. As a rough test of energies, one molecule's ligand exchanges in r²SCAN+rVV10 released this share of a whole cycle's measured heat, which includes the film's condensation: 72% for Al₂O₃. These checks, and any counts of repeated searches, are from calculations in our DFT code, another code. On our DFT code's structures for 81 cases, VASP's barriers and energies differed from that code's by a mean 0.016 eV in r²SCAN+rVV10 (1.4% of their mean size), by 0.009 eV or less in HSE06-D3(BJ) and RPBE (under 1%), and by 0.031 eV in rev-vdW-DF2 (3%). In the 38 quickest of 64 cases that were repeated whole, r²SCAN+rVV10's values differed by a median 0.013 eV (1%). But three of those searches ended with another path or site, and had values up to fourfold, or 1.5 eV, apart. RPBE has no dispersion term, so can put a state that dispersion binds, as it does a large adsorbed molecule, far too high. The methods' agreement is therefore also counted without it. A value “on a cluster” is a hybrid's on the slab, corrected to the named method on a cluster that is cut from it, and so isn't independent of that hybrid's."}], "members": [{"member": "Si(100)-(2×1), with one H on each dimer atom", "r²SCAN+rVV10": 1.81, "HSE06-D3(BJ)": 1.71, "rev-vdW-DF2": 1.72, "RPBE": 1.93, "ωB97M-V on a cluster": 1.94}, {"member": "hydroxylated α-Al₂O₃(0001), with 15.3 bridging OH per nm²", "note": "Its own record lists a doubt.", "r²SCAN+rVV10": 1.18, "HSE06-D3(BJ)": 1.23, "rev-vdW-DF2": 1.07, "RPBE": 1.45}, {"member": "α-cristobalite SiO₂(101) with 4.9 single silanols per nm²", "r²SCAN+rVV10": 1.18, "CCSD(T) on a cluster": 1.28, "HSE06-D3(BJ)": 1.2, "rev-vdW-DF2": 1.08, "RPBE": 1.24, "ωB97M-V on a cluster": 1.25}, {"member": "β-Si₃N₄(0001) with 6.0 NH₂ and 6.0 NH per nm²", "note": "Its own record lists a doubt.", "r²SCAN+rVV10": 1.3, "CCSD(T) on a cluster": 1.42, "HSE06-D3(BJ)": 1.32, "rev-vdW-DF2": 1.26, "RPBE": 1.8, "ωB97M-V on a cluster": 1.39}], "agreement": {"margin": 0.03, "all methods but RPBE and ωB97M-V on a cluster and CCSD(T) on a cluster": {"on_each_member's_sign": {"agree": 4, "disagree": 0}, "on_each_pair's_order": {"agree": 5, "disagree": 0, "too_close_to_tell": 1}}, "all methods": {"on_each_member's_sign": {"agree": 4, "disagree": 0}, "on_each_pair's_order": {"agree": 5, "disagree": 0, "too_close_to_tell": 1}}, "HSE06-D3(BJ) against r²SCAN+rVV10": {"on_each_member's_sign": {"agree": 4, "disagree": 0}, "on_each_pair's_order": {"agree": 5, "disagree": 0, "too_close_to_tell": 1}, "mean_difference": -0.0025, "mean_absolute_difference_as_percent_of_the_mean_size": 3.5, "mean_absolute_difference_in_changes_between_members_as_percent_of_their_mean_size": 22.4}, "rev-vdW-DF2 against r²SCAN+rVV10": {"on_each_member's_sign": {"agree": 4, "disagree": 0}, "on_each_pair's_order": {"agree": 5, "disagree": 0, "too_close_to_tell": 1}, "mean_difference": -0.085, "mean_absolute_difference_as_percent_of_the_mean_size": 6.2, "mean_absolute_difference_in_changes_between_members_as_percent_of_their_mean_size": 10.9}, "RPBE against r²SCAN+rVV10": {"on_each_member's_sign": {"agree": 4, "disagree": 0}, "on_each_pair's_order": {"agree": 5, "disagree": 0, "too_close_to_tell": 1}, "mean_difference": 0.237, "mean_absolute_difference_as_percent_of_the_mean_size": 17.4, "mean_absolute_difference_in_changes_between_members_as_percent_of_their_mean_size": 73.1}, "ωB97M-V on a cluster against r²SCAN+rVV10": {"on_each_member's_sign": {"agree": 3, "disagree": 0}, "on_each_pair's_order": {"agree": 3, "disagree": 0}, "mean_difference": 0.0967, "mean_absolute_difference_as_percent_of_the_mean_size": 6.8, "mean_absolute_difference_in_changes_between_members_as_percent_of_their_mean_size": 9.5}, "CCSD(T) on a cluster against r²SCAN+rVV10": {"on_each_member's_sign": {"agree": 2, "disagree": 0}, "on_each_pair's_order": {"agree": 1, "disagree": 0}, "mean_difference": 0.11, "mean_absolute_difference_as_percent_of_the_mean_size": 8.9, "mean_absolute_difference_in_changes_between_members_as_percent_of_their_mean_size": 16.7}}}, {"quantity": "the largest rise on the whole way from the reactants to the products, any desorption included, in eV", "methods_and_checks": [{"for": ["Si(100)-(2×1), with one H on each dimer atom"], "about": "Plane-wave PAW DFT on slabs in VASP 6.6.1, with no zero-point terms. A learned potential proposed the structures, r²SCAN+rVV10 converged them, and any other method is a single point on those. This sort of step hasn't been checked against measurements. Where 17 of our saddles' energies from the gas were set against experiments, mostly for small molecules on silicon and metals, r²SCAN+rVV10 was off by 0.38 eV on average (70% of their mean size), and too low in 16. On the same structures the error was 0.30 eV (55%) in rev-vdW-DF2, 0.28 eV (51%) in RPBE. These checks, and any counts of repeated searches, are from calculations in our DFT code, another code. On our DFT code's structures for 81 cases, VASP's barriers and energies differed from that code's by a mean 0.016 eV in r²SCAN+rVV10 (1.4% of their mean size), by 0.009 eV or less in HSE06-D3(BJ) and RPBE (under 1%), and by 0.031 eV in rev-vdW-DF2 (3%). In the 38 quickest of 64 cases that were repeated whole, r²SCAN+rVV10's values differed by a median 0.013 eV (1%). But three of those searches ended with another path or site, and had values up to fourfold, or 1.5 eV, apart. RPBE has no dispersion term, so can put a state that dispersion binds, as it does a large adsorbed molecule, far too high. The methods' agreement is therefore also counted without it. A value “on a cluster” is a hybrid's on the slab, corrected to the named method on a cluster that is cut from it, and so isn't independent of that hybrid's."}, {"for": ["hydroxylated α-Al₂O₃(0001), with 15.3 bridging OH per nm²"], "about": "Plane-wave PAW DFT on slabs in VASP 6.6.1, with no zero-point terms. A learned potential proposed the structures, r²SCAN+rVV10 converged them, and any other method is a single point on those. This sort of step missed our check against measurements. Against 4 measured apparent activation energies, of silanes with silica's OH and of water with Al–CH₃, with zero-point terms added, r²SCAN+rVV10 was off by 0.27 eV on average (31% of their mean size), and too low in 2. On the same structures the error was 0.26 eV (30%) in HSE06-D3(BJ), 0.28 eV (33%) in rev-vdW-DF2, 0.48 eV (56%) in RPBE. Of 5 differences over 0.3 eV between those cases, r²SCAN+rVV10 had the right sign in 3, and was off by 0.45 eV (55%) on average. One reference was measured in supercritical CO₂, and one is our slope through two measured rates. No barrier of a metal precursor, or on a nitride, was checked. As a rough test of energies, one molecule's ligand exchanges in r²SCAN+rVV10 released this share of a whole cycle's measured heat, which includes the film's condensation: 72% for Al₂O₃. These checks, and any counts of repeated searches, are from calculations in our DFT code, another code. On our DFT code's structures for 81 cases, VASP's barriers and energies differed from that code's by a mean 0.016 eV in r²SCAN+rVV10 (1.4% of their mean size), by 0.009 eV or less in HSE06-D3(BJ) and RPBE (under 1%), and by 0.031 eV in rev-vdW-DF2 (3%). In the 38 quickest of 64 cases that were repeated whole, r²SCAN+rVV10's values differed by a median 0.013 eV (1%). But three of those searches ended with another path or site, and had values up to fourfold, or 1.5 eV, apart. RPBE has no dispersion term, so can put a state that dispersion binds, as it does a large adsorbed molecule, far too high. The methods' agreement is therefore also counted without it."}, {"for": ["α-cristobalite SiO₂(101) with 4.9 single silanols per nm²", "β-Si₃N₄(0001) with 6.0 NH₂ and 6.0 NH per nm²"], "about": "Plane-wave PAW DFT on slabs in VASP 6.6.1, with no zero-point terms. A learned potential proposed the structures, r²SCAN+rVV10 converged them, and any other method is a single point on those. This sort of step missed our check against measurements. Against 4 measured apparent activation energies, of silanes with silica's OH and of water with Al–CH₃, with zero-point terms added, r²SCAN+rVV10 was off by 0.27 eV on average (31% of their mean size), and too low in 2. On the same structures the error was 0.26 eV (30%) in HSE06-D3(BJ), 0.28 eV (33%) in rev-vdW-DF2, 0.48 eV (56%) in RPBE. Of 5 differences over 0.3 eV between those cases, r²SCAN+rVV10 had the right sign in 3, and was off by 0.45 eV (55%) on average. One reference was measured in supercritical CO₂, and one is our slope through two measured rates. No barrier of a metal precursor, or on a nitride, was checked. As a rough test of energies, one molecule's ligand exchanges in r²SCAN+rVV10 released this share of a whole cycle's measured heat, which includes the film's condensation: 72% for Al₂O₃. These checks, and any counts of repeated searches, are from calculations in our DFT code, another code. On our DFT code's structures for 81 cases, VASP's barriers and energies differed from that code's by a mean 0.016 eV in r²SCAN+rVV10 (1.4% of their mean size), by 0.009 eV or less in HSE06-D3(BJ) and RPBE (under 1%), and by 0.031 eV in rev-vdW-DF2 (3%). In the 38 quickest of 64 cases that were repeated whole, r²SCAN+rVV10's values differed by a median 0.013 eV (1%). But three of those searches ended with another path or site, and had values up to fourfold, or 1.5 eV, apart. RPBE has no dispersion term, so can put a state that dispersion binds, as it does a large adsorbed molecule, far too high. The methods' agreement is therefore also counted without it. A value “on a cluster” is a hybrid's on the slab, corrected to the named method on a cluster that is cut from it, and so isn't independent of that hybrid's."}], "members": [{"member": "Si(100)-(2×1), with one H on each dimer atom", "r²SCAN+rVV10": 1.81, "HSE06-D3(BJ)": 1.71, "rev-vdW-DF2": 1.72, "RPBE": 2.3, "ωB97M-V on a cluster": 1.94}, {"member": "hydroxylated α-Al₂O₃(0001), with 15.3 bridging OH per nm²", "note": "Its own record lists a doubt.", "r²SCAN+rVV10": 1.18, "HSE06-D3(BJ)": 1.23, "rev-vdW-DF2": 1.07, "RPBE": 1.82}, {"member": "α-cristobalite SiO₂(101) with 4.9 single silanols per nm²", "r²SCAN+rVV10": 1.18, "CCSD(T) on a cluster": 1.28, "HSE06-D3(BJ)": 1.2, "rev-vdW-DF2": 1.08, "RPBE": 1.34, "ωB97M-V on a cluster": 1.25}, {"member": "β-Si₃N₄(0001) with 6.0 NH₂ and 6.0 NH per nm²", "note": "Its own record lists a doubt.", "r²SCAN+rVV10": 1.3, "CCSD(T) on a cluster": 1.42, "HSE06-D3(BJ)": 1.32, "rev-vdW-DF2": 1.26, "RPBE": 2.09, "ωB97M-V on a cluster": 1.39}], "agreement": {"margin": 0.03, "all methods but RPBE and ωB97M-V on a cluster and CCSD(T) on a cluster": {"on_each_member's_sign": {"agree": 4, "disagree": 0}, "on_each_pair's_order": {"agree": 5, "disagree": 0, "too_close_to_tell": 1}}, "all methods": {"on_each_member's_sign": {"agree": 4, "disagree": 0}, "on_each_pair's_order": {"agree": 5, "disagree": 0, "too_close_to_tell": 1}}, "HSE06-D3(BJ) against r²SCAN+rVV10": {"on_each_member's_sign": {"agree": 4, "disagree": 0}, "on_each_pair's_order": {"agree": 5, "disagree": 0, "too_close_to_tell": 1}, "mean_difference": -0.0025, "mean_absolute_difference_as_percent_of_the_mean_size": 3.5, "mean_absolute_difference_in_changes_between_members_as_percent_of_their_mean_size": 22.4}, "rev-vdW-DF2 against r²SCAN+rVV10": {"on_each_member's_sign": {"agree": 4, "disagree": 0}, "on_each_pair's_order": {"agree": 5, "disagree": 0, "too_close_to_tell": 1}, "mean_difference": -0.085, "mean_absolute_difference_as_percent_of_the_mean_size": 6.2, "mean_absolute_difference_in_changes_between_members_as_percent_of_their_mean_size": 10.9}, "RPBE against r²SCAN+rVV10": {"on_each_member's_sign": {"agree": 4, "disagree": 0}, "on_each_pair's_order": {"agree": 5, "disagree": 0, "too_close_to_tell": 1}, "mean_difference": 0.52, "mean_absolute_difference_as_percent_of_the_mean_size": 38.0, "mean_absolute_difference_in_changes_between_members_as_percent_of_their_mean_size": 101.5}, "ωB97M-V on a cluster against r²SCAN+rVV10": {"on_each_member's_sign": {"agree": 3, "disagree": 0}, "on_each_pair's_order": {"agree": 3, "disagree": 0}, "mean_difference": 0.0967, "mean_absolute_difference_as_percent_of_the_mean_size": 6.8, "mean_absolute_difference_in_changes_between_members_as_percent_of_their_mean_size": 9.5}, "CCSD(T) on a cluster against r²SCAN+rVV10": {"on_each_member's_sign": {"agree": 2, "disagree": 0}, "on_each_pair's_order": {"agree": 1, "disagree": 0}, "mean_difference": 0.11, "mean_absolute_difference_as_percent_of_the_mean_size": 8.9, "mean_absolute_difference_in_changes_between_members_as_percent_of_their_mean_size": 16.7}}}, {"quantity": "the saddle's energy from the gas, in eV", "methods_and_checks": [{"for": ["Si(100)-(2×1), with one H on each dimer atom"], "about": "Plane-wave PAW DFT on slabs in VASP 6.6.1, with no zero-point terms. A learned potential proposed the structures, r²SCAN+rVV10 converged them, and any other method is a single point on those. This sort of step hasn't been checked against measurements. Where 17 of our saddles' energies from the gas were set against experiments, mostly for small molecules on silicon and metals, r²SCAN+rVV10 was off by 0.38 eV on average (70% of their mean size), and too low in 16. On the same structures the error was 0.30 eV (55%) in rev-vdW-DF2, 0.28 eV (51%) in RPBE. These checks, and any counts of repeated searches, are from calculations in our DFT code, another code. On our DFT code's structures for 81 cases, VASP's barriers and energies differed from that code's by a mean 0.016 eV in r²SCAN+rVV10 (1.4% of their mean size), by 0.009 eV or less in HSE06-D3(BJ) and RPBE (under 1%), and by 0.031 eV in rev-vdW-DF2 (3%). In the 38 quickest of 64 cases that were repeated whole, r²SCAN+rVV10's values differed by a median 0.013 eV (1%). But three of those searches ended with another path or site, and had values up to fourfold, or 1.5 eV, apart. RPBE has no dispersion term, so can put a state that dispersion binds, as it does a large adsorbed molecule, far too high. The methods' agreement is therefore also counted without it. A value “on a cluster” is a hybrid's on the slab, corrected to the named method on a cluster that is cut from it, and so isn't independent of that hybrid's."}, {"for": ["hydroxylated α-Al₂O₃(0001), with 15.3 bridging OH per nm²"], "about": "Plane-wave PAW DFT on slabs in VASP 6.6.1, with no zero-point terms. A learned potential proposed the structures, r²SCAN+rVV10 converged them, and any other method is a single point on those. This sort of step missed our check against measurements. Against 4 measured apparent activation energies, of silanes with silica's OH and of water with Al–CH₃, with zero-point terms added, r²SCAN+rVV10 was off by 0.27 eV on average (31% of their mean size), and too low in 2. On the same structures the error was 0.26 eV (30%) in HSE06-D3(BJ), 0.28 eV (33%) in rev-vdW-DF2, 0.48 eV (56%) in RPBE. Of 5 differences over 0.3 eV between those cases, r²SCAN+rVV10 had the right sign in 3, and was off by 0.45 eV (55%) on average. One reference was measured in supercritical CO₂, and one is our slope through two measured rates. No barrier of a metal precursor, or on a nitride, was checked. As a rough test of energies, one molecule's ligand exchanges in r²SCAN+rVV10 released this share of a whole cycle's measured heat, which includes the film's condensation: 72% for Al₂O₃. These checks, and any counts of repeated searches, are from calculations in our DFT code, another code. On our DFT code's structures for 81 cases, VASP's barriers and energies differed from that code's by a mean 0.016 eV in r²SCAN+rVV10 (1.4% of their mean size), by 0.009 eV or less in HSE06-D3(BJ) and RPBE (under 1%), and by 0.031 eV in rev-vdW-DF2 (3%). In the 38 quickest of 64 cases that were repeated whole, r²SCAN+rVV10's values differed by a median 0.013 eV (1%). But three of those searches ended with another path or site, and had values up to fourfold, or 1.5 eV, apart. RPBE has no dispersion term, so can put a state that dispersion binds, as it does a large adsorbed molecule, far too high. The methods' agreement is therefore also counted without it."}, {"for": ["α-cristobalite SiO₂(101) with 4.9 single silanols per nm²", "β-Si₃N₄(0001) with 6.0 NH₂ and 6.0 NH per nm²"], "about": "Plane-wave PAW DFT on slabs in VASP 6.6.1, with no zero-point terms. A learned potential proposed the structures, r²SCAN+rVV10 converged them, and any other method is a single point on those. This sort of step missed our check against measurements. Against 4 measured apparent activation energies, of silanes with silica's OH and of water with Al–CH₃, with zero-point terms added, r²SCAN+rVV10 was off by 0.27 eV on average (31% of their mean size), and too low in 2. On the same structures the error was 0.26 eV (30%) in HSE06-D3(BJ), 0.28 eV (33%) in rev-vdW-DF2, 0.48 eV (56%) in RPBE. Of 5 differences over 0.3 eV between those cases, r²SCAN+rVV10 had the right sign in 3, and was off by 0.45 eV (55%) on average. One reference was measured in supercritical CO₂, and one is our slope through two measured rates. No barrier of a metal precursor, or on a nitride, was checked. As a rough test of energies, one molecule's ligand exchanges in r²SCAN+rVV10 released this share of a whole cycle's measured heat, which includes the film's condensation: 72% for Al₂O₃. These checks, and any counts of repeated searches, are from calculations in our DFT code, another code. On our DFT code's structures for 81 cases, VASP's barriers and energies differed from that code's by a mean 0.016 eV in r²SCAN+rVV10 (1.4% of their mean size), by 0.009 eV or less in HSE06-D3(BJ) and RPBE (under 1%), and by 0.031 eV in rev-vdW-DF2 (3%). In the 38 quickest of 64 cases that were repeated whole, r²SCAN+rVV10's values differed by a median 0.013 eV (1%). But three of those searches ended with another path or site, and had values up to fourfold, or 1.5 eV, apart. RPBE has no dispersion term, so can put a state that dispersion binds, as it does a large adsorbed molecule, far too high. The methods' agreement is therefore also counted without it. A value “on a cluster” is a hybrid's on the slab, corrected to the named method on a cluster that is cut from it, and so isn't independent of that hybrid's."}], "members": [{"member": "Si(100)-(2×1), with one H on each dimer atom", "r²SCAN+rVV10": 1.31, "HSE06-D3(BJ)": 1.07, "rev-vdW-DF2": 1.17, "RPBE": 2.3, "ωB97M-V on a cluster": 1.33}, {"member": "hydroxylated α-Al₂O₃(0001), with 15.3 bridging OH per nm²", "note": "Its own record lists a doubt.", "r²SCAN+rVV10": 0.09, "HSE06-D3(BJ)": 0.06, "rev-vdW-DF2": 0.09, "RPBE": 1.82}, {"member": "α-cristobalite SiO₂(101) with 4.9 single silanols per nm²", "r²SCAN+rVV10": 0.09, "CCSD(T) on a cluster": 0.21, "HSE06-D3(BJ)": 0.1, "rev-vdW-DF2": 0.09, "RPBE": 1.34, "ωB97M-V on a cluster": 0.16}, {"member": "β-Si₃N₄(0001) with 6.0 NH₂ and 6.0 NH per nm²", "note": "Its own record lists a doubt.", "r²SCAN+rVV10": 0.58, "CCSD(T) on a cluster": 0.68, "HSE06-D3(BJ)": 0.54, "rev-vdW-DF2": 0.6, "RPBE": 2.09, "ωB97M-V on a cluster": 0.65}], "agreement": {"margin": 0.03, "all methods but RPBE and ωB97M-V on a cluster and CCSD(T) on a cluster": {"on_each_member's_sign": {"agree": 4, "disagree": 0}, "on_each_pair's_order": {"agree": 5, "disagree": 0, "too_close_to_tell": 1}}, "all methods": {"on_each_member's_sign": {"agree": 4, "disagree": 0}, "on_each_pair's_order": {"agree": 5, "disagree": 1}}, "HSE06-D3(BJ) against r²SCAN+rVV10": {"on_each_member's_sign": {"agree": 4, "disagree": 0}, "on_each_pair's_order": {"agree": 5, "disagree": 0, "too_close_to_tell": 1}, "mean_difference": -0.075, "mean_absolute_difference_as_percent_of_the_mean_size": 15.5, "mean_absolute_difference_in_changes_between_members_as_percent_of_their_mean_size": 18.3}, "rev-vdW-DF2 against r²SCAN+rVV10": {"on_each_member's_sign": {"agree": 4, "disagree": 0}, "on_each_pair's_order": {"agree": 5, "disagree": 0, "too_close_to_tell": 1}, "mean_difference": -0.03, "mean_absolute_difference_as_percent_of_the_mean_size": 7.7, "mean_absolute_difference_in_changes_between_members_as_percent_of_their_mean_size": 11.6}, "RPBE against r²SCAN+rVV10": {"on_each_member's_sign": {"agree": 4, "disagree": 0}, "on_each_pair's_order": {"agree": 5, "disagree": 0, "too_close_to_tell": 1}, "mean_difference": 1.37, "mean_absolute_difference_as_percent_of_the_mean_size": 264.7, "mean_absolute_difference_in_changes_between_members_as_percent_of_their_mean_size": 59.8}, "ωB97M-V on a cluster against r²SCAN+rVV10": {"on_each_member's_sign": {"agree": 3, "disagree": 0}, "on_each_pair's_order": {"agree": 3, "disagree": 0}, "mean_difference": 0.0533, "mean_absolute_difference_as_percent_of_the_mean_size": 8.1, "mean_absolute_difference_in_changes_between_members_as_percent_of_their_mean_size": 4.1}, "CCSD(T) on a cluster against r²SCAN+rVV10": {"on_each_member's_sign": {"agree": 2, "disagree": 0}, "on_each_pair's_order": {"agree": 1, "disagree": 0}, "mean_difference": 0.11, "mean_absolute_difference_as_percent_of_the_mean_size": 32.8, "mean_absolute_difference_in_changes_between_members_as_percent_of_their_mean_size": 4.1}}}, {"quantity": "the adsorption energy, in eV", "methods_and_checks": [{"for": ["Si(100)-(2×1), with one H on each dimer atom"], "about": "Plane-wave PAW DFT on slabs in VASP 6.6.1, with no zero-point terms. A learned potential proposed the structures, r²SCAN+rVV10 converged them, and any other method is a single point on those. This sort of step hasn't been checked against measurements. Where 17 of our saddles' energies from the gas were set against experiments, mostly for small molecules on silicon and metals, r²SCAN+rVV10 was off by 0.38 eV on average (70% of their mean size), and too low in 16. On the same structures the error was 0.30 eV (55%) in rev-vdW-DF2, 0.28 eV (51%) in RPBE. These checks, and any counts of repeated searches, are from calculations in our DFT code, another code. On our DFT code's structures for 81 cases, VASP's barriers and energies differed from that code's by a mean 0.016 eV in r²SCAN+rVV10 (1.4% of their mean size), by 0.009 eV or less in HSE06-D3(BJ) and RPBE (under 1%), and by 0.031 eV in rev-vdW-DF2 (3%). In the 38 quickest of 64 cases that were repeated whole, r²SCAN+rVV10's values differed by a median 0.013 eV (1%). But three of those searches ended with another path or site, and had values up to fourfold, or 1.5 eV, apart. RPBE has no dispersion term, so can put a state that dispersion binds, as it does a large adsorbed molecule, far too high. The methods' agreement is therefore also counted without it. A value “on a cluster” is a hybrid's on the slab, corrected to the named method on a cluster that is cut from it, and so isn't independent of that hybrid's."}, {"for": ["hydroxylated α-Al₂O₃(0001), with 15.3 bridging OH per nm²"], "about": "Plane-wave PAW DFT on slabs in VASP 6.6.1, with no zero-point terms. A learned potential proposed the structures, r²SCAN+rVV10 converged them, and any other method is a single point on those. This sort of step missed our check against measurements. Against 4 measured apparent activation energies, of silanes with silica's OH and of water with Al–CH₃, with zero-point terms added, r²SCAN+rVV10 was off by 0.27 eV on average (31% of their mean size), and too low in 2. On the same structures the error was 0.26 eV (30%) in HSE06-D3(BJ), 0.28 eV (33%) in rev-vdW-DF2, 0.48 eV (56%) in RPBE. Of 5 differences over 0.3 eV between those cases, r²SCAN+rVV10 had the right sign in 3, and was off by 0.45 eV (55%) on average. One reference was measured in supercritical CO₂, and one is our slope through two measured rates. No barrier of a metal precursor, or on a nitride, was checked. As a rough test of energies, one molecule's ligand exchanges in r²SCAN+rVV10 released this share of a whole cycle's measured heat, which includes the film's condensation: 72% for Al₂O₃. These checks, and any counts of repeated searches, are from calculations in our DFT code, another code. On our DFT code's structures for 81 cases, VASP's barriers and energies differed from that code's by a mean 0.016 eV in r²SCAN+rVV10 (1.4% of their mean size), by 0.009 eV or less in HSE06-D3(BJ) and RPBE (under 1%), and by 0.031 eV in rev-vdW-DF2 (3%). In the 38 quickest of 64 cases that were repeated whole, r²SCAN+rVV10's values differed by a median 0.013 eV (1%). But three of those searches ended with another path or site, and had values up to fourfold, or 1.5 eV, apart. RPBE has no dispersion term, so can put a state that dispersion binds, as it does a large adsorbed molecule, far too high. The methods' agreement is therefore also counted without it."}, {"for": ["α-cristobalite SiO₂(101) with 4.9 single silanols per nm²", "β-Si₃N₄(0001) with 6.0 NH₂ and 6.0 NH per nm²"], "about": "Plane-wave PAW DFT on slabs in VASP 6.6.1, with no zero-point terms. A learned potential proposed the structures, r²SCAN+rVV10 converged them, and any other method is a single point on those. This sort of step missed our check against measurements. Against 4 measured apparent activation energies, of silanes with silica's OH and of water with Al–CH₃, with zero-point terms added, r²SCAN+rVV10 was off by 0.27 eV on average (31% of their mean size), and too low in 2. On the same structures the error was 0.26 eV (30%) in HSE06-D3(BJ), 0.28 eV (33%) in rev-vdW-DF2, 0.48 eV (56%) in RPBE. Of 5 differences over 0.3 eV between those cases, r²SCAN+rVV10 had the right sign in 3, and was off by 0.45 eV (55%) on average. One reference was measured in supercritical CO₂, and one is our slope through two measured rates. No barrier of a metal precursor, or on a nitride, was checked. As a rough test of energies, one molecule's ligand exchanges in r²SCAN+rVV10 released this share of a whole cycle's measured heat, which includes the film's condensation: 72% for Al₂O₃. These checks, and any counts of repeated searches, are from calculations in our DFT code, another code. On our DFT code's structures for 81 cases, VASP's barriers and energies differed from that code's by a mean 0.016 eV in r²SCAN+rVV10 (1.4% of their mean size), by 0.009 eV or less in HSE06-D3(BJ) and RPBE (under 1%), and by 0.031 eV in rev-vdW-DF2 (3%). In the 38 quickest of 64 cases that were repeated whole, r²SCAN+rVV10's values differed by a median 0.013 eV (1%). But three of those searches ended with another path or site, and had values up to fourfold, or 1.5 eV, apart. RPBE has no dispersion term, so can put a state that dispersion binds, as it does a large adsorbed molecule, far too high. The methods' agreement is therefore also counted without it. A value “on a cluster” is a hybrid's on the slab, corrected to the named method on a cluster that is cut from it, and so isn't independent of that hybrid's."}], "members": [{"member": "Si(100)-(2×1), with one H on each dimer atom", "r²SCAN+rVV10": -0.5, "HSE06-D3(BJ)": -0.64, "rev-vdW-DF2": -0.54, "RPBE": 0.37, "ωB97M-V on a cluster": -0.61}, {"member": "hydroxylated α-Al₂O₃(0001), with 15.3 bridging OH per nm²", "note": "Its own record lists a doubt.", "r²SCAN+rVV10": -1.09, "HSE06-D3(BJ)": -1.17, "rev-vdW-DF2": -0.98, "RPBE": 0.38}, {"member": "α-cristobalite SiO₂(101) with 4.9 single silanols per nm²", "r²SCAN+rVV10": -1.09, "CCSD(T) on a cluster": -1.07, "HSE06-D3(BJ)": -1.1, "rev-vdW-DF2": -0.99, "RPBE": 0.09, "ωB97M-V on a cluster": -1.08}, {"member": "β-Si₃N₄(0001) with 6.0 NH₂ and 6.0 NH per nm²", "note": "Its own record lists a doubt.", "r²SCAN+rVV10": -0.72, "CCSD(T) on a cluster": -0.73, "HSE06-D3(BJ)": -0.77, "rev-vdW-DF2": -0.66, "RPBE": 0.29, "ωB97M-V on a cluster": -0.74}], "agreement": {"margin": 0.03, "all methods but RPBE and ωB97M-V on a cluster and CCSD(T) on a cluster": {"on_each_member's_sign": {"agree": 4, "disagree": 0}, "on_each_pair's_order": {"agree": 5, "disagree": 0, "too_close_to_tell": 1}}, "all methods": {"on_each_member's_sign": {"agree": 0, "disagree": 4}, "on_each_pair's_order": {"agree": 3, "disagree": 2, "too_close_to_tell": 1}}, "HSE06-D3(BJ) against r²SCAN+rVV10": {"on_each_member's_sign": {"agree": 4, "disagree": 0}, "on_each_pair's_order": {"agree": 5, "disagree": 0, "too_close_to_tell": 1}, "mean_difference": -0.07, "mean_absolute_difference_as_percent_of_the_mean_size": 8.2, "mean_absolute_difference_in_changes_between_members_as_percent_of_their_mean_size": 19.6}, "rev-vdW-DF2 against r²SCAN+rVV10": {"on_each_member's_sign": {"agree": 4, "disagree": 0}, "on_each_pair's_order": {"agree": 5, "disagree": 0, "too_close_to_tell": 1}, "mean_difference": 0.0575, "mean_absolute_difference_as_percent_of_the_mean_size": 9.1, "mean_absolute_difference_in_changes_between_members_as_percent_of_their_mean_size": 22.9}, "RPBE against r²SCAN+rVV10": {"on_each_member's_sign": {"agree": 0, "disagree": 4}, "on_each_pair's_order": {"agree": 3, "disagree": 1, "too_close_to_tell": 2}, "mean_difference": 1.13, "mean_absolute_difference_as_percent_of_the_mean_size": 133.2, "mean_absolute_difference_in_changes_between_members_as_percent_of_their_mean_size": 92.1}, "ωB97M-V on a cluster against r²SCAN+rVV10": {"on_each_member's_sign": {"agree": 3, "disagree": 0}, "on_each_pair's_order": {"agree": 3, "disagree": 0}, "mean_difference": -0.04, "mean_absolute_difference_as_percent_of_the_mean_size": 6.1, "mean_absolute_difference_in_changes_between_members_as_percent_of_their_mean_size": 20.3}, "CCSD(T) on a cluster against r²SCAN+rVV10": {"on_each_member's_sign": {"agree": 2, "disagree": 0}, "on_each_pair's_order": {"agree": 1, "disagree": 0}, "mean_difference": 0.005, "mean_absolute_difference_as_percent_of_the_mean_size": 1.7, "mean_absolute_difference_in_changes_between_members_as_percent_of_their_mean_size": 8.1}}}, {"quantity": "the reaction energy, in eV", "methods_and_checks": [{"for": ["Si(100)-(2×1), with one H on each dimer atom"], "about": "Plane-wave PAW DFT on slabs in VASP 6.6.1, with no zero-point terms. A learned potential proposed the structures, r²SCAN+rVV10 converged them, and any other method is a single point on those. This sort of step hasn't been checked against measurements. Where 17 of our saddles' energies from the gas were set against experiments, mostly for small molecules on silicon and metals, r²SCAN+rVV10 was off by 0.38 eV on average (70% of their mean size), and too low in 16. On the same structures the error was 0.30 eV (55%) in rev-vdW-DF2, 0.28 eV (51%) in RPBE. These checks, and any counts of repeated searches, are from calculations in our DFT code, another code. On our DFT code's structures for 81 cases, VASP's barriers and energies differed from that code's by a mean 0.016 eV in r²SCAN+rVV10 (1.4% of their mean size), by 0.009 eV or less in HSE06-D3(BJ) and RPBE (under 1%), and by 0.031 eV in rev-vdW-DF2 (3%). In the 38 quickest of 64 cases that were repeated whole, r²SCAN+rVV10's values differed by a median 0.013 eV (1%). But three of those searches ended with another path or site, and had values up to fourfold, or 1.5 eV, apart. RPBE has no dispersion term, so can put a state that dispersion binds, as it does a large adsorbed molecule, far too high. The methods' agreement is therefore also counted without it. A value “on a cluster” is a hybrid's on the slab, corrected to the named method on a cluster that is cut from it, and so isn't independent of that hybrid's."}, {"for": ["hydroxylated α-Al₂O₃(0001), with 15.3 bridging OH per nm²"], "about": "Plane-wave PAW DFT on slabs in VASP 6.6.1, with no zero-point terms. A learned potential proposed the structures, r²SCAN+rVV10 converged them, and any other method is a single point on those. This sort of step missed our check against measurements. Against 4 measured apparent activation energies, of silanes with silica's OH and of water with Al–CH₃, with zero-point terms added, r²SCAN+rVV10 was off by 0.27 eV on average (31% of their mean size), and too low in 2. On the same structures the error was 0.26 eV (30%) in HSE06-D3(BJ), 0.28 eV (33%) in rev-vdW-DF2, 0.48 eV (56%) in RPBE. Of 5 differences over 0.3 eV between those cases, r²SCAN+rVV10 had the right sign in 3, and was off by 0.45 eV (55%) on average. One reference was measured in supercritical CO₂, and one is our slope through two measured rates. No barrier of a metal precursor, or on a nitride, was checked. As a rough test of energies, one molecule's ligand exchanges in r²SCAN+rVV10 released this share of a whole cycle's measured heat, which includes the film's condensation: 72% for Al₂O₃. These checks, and any counts of repeated searches, are from calculations in our DFT code, another code. On our DFT code's structures for 81 cases, VASP's barriers and energies differed from that code's by a mean 0.016 eV in r²SCAN+rVV10 (1.4% of their mean size), by 0.009 eV or less in HSE06-D3(BJ) and RPBE (under 1%), and by 0.031 eV in rev-vdW-DF2 (3%). In the 38 quickest of 64 cases that were repeated whole, r²SCAN+rVV10's values differed by a median 0.013 eV (1%). But three of those searches ended with another path or site, and had values up to fourfold, or 1.5 eV, apart. RPBE has no dispersion term, so can put a state that dispersion binds, as it does a large adsorbed molecule, far too high. The methods' agreement is therefore also counted without it."}, {"for": ["α-cristobalite SiO₂(101) with 4.9 single silanols per nm²", "β-Si₃N₄(0001) with 6.0 NH₂ and 6.0 NH per nm²"], "about": "Plane-wave PAW DFT on slabs in VASP 6.6.1, with no zero-point terms. A learned potential proposed the structures, r²SCAN+rVV10 converged them, and any other method is a single point on those. This sort of step missed our check against measurements. Against 4 measured apparent activation energies, of silanes with silica's OH and of water with Al–CH₃, with zero-point terms added, r²SCAN+rVV10 was off by 0.27 eV on average (31% of their mean size), and too low in 2. On the same structures the error was 0.26 eV (30%) in HSE06-D3(BJ), 0.28 eV (33%) in rev-vdW-DF2, 0.48 eV (56%) in RPBE. Of 5 differences over 0.3 eV between those cases, r²SCAN+rVV10 had the right sign in 3, and was off by 0.45 eV (55%) on average. One reference was measured in supercritical CO₂, and one is our slope through two measured rates. No barrier of a metal precursor, or on a nitride, was checked. As a rough test of energies, one molecule's ligand exchanges in r²SCAN+rVV10 released this share of a whole cycle's measured heat, which includes the film's condensation: 72% for Al₂O₃. These checks, and any counts of repeated searches, are from calculations in our DFT code, another code. On our DFT code's structures for 81 cases, VASP's barriers and energies differed from that code's by a mean 0.016 eV in r²SCAN+rVV10 (1.4% of their mean size), by 0.009 eV or less in HSE06-D3(BJ) and RPBE (under 1%), and by 0.031 eV in rev-vdW-DF2 (3%). In the 38 quickest of 64 cases that were repeated whole, r²SCAN+rVV10's values differed by a median 0.013 eV (1%). But three of those searches ended with another path or site, and had values up to fourfold, or 1.5 eV, apart. RPBE has no dispersion term, so can put a state that dispersion binds, as it does a large adsorbed molecule, far too high. The methods' agreement is therefore also counted without it. A value “on a cluster” is a hybrid's on the slab, corrected to the named method on a cluster that is cut from it, and so isn't independent of that hybrid's."}], "members": [{"member": "Si(100)-(2×1), with one H on each dimer atom", "r²SCAN+rVV10": 0.75, "HSE06-D3(BJ)": 0.48, "rev-vdW-DF2": 0.62, "RPBE": 1.09, "ωB97M-V on a cluster": 0.74}, {"member": "hydroxylated α-Al₂O₃(0001), with 15.3 bridging OH per nm²", "note": "Its own record lists a doubt.", "r²SCAN+rVV10": -0.46, "HSE06-D3(BJ)": -0.6, "rev-vdW-DF2": -0.42, "RPBE": 0.45}, {"member": "α-cristobalite SiO₂(101) with 4.9 single silanols per nm²", "r²SCAN+rVV10": -0.67, "HSE06-D3(BJ)": -0.77, "rev-vdW-DF2": -0.63, "RPBE": -0.14}, {"member": "β-Si₃N₄(0001) with 6.0 NH₂ and 6.0 NH per nm²", "note": "Its own record lists a doubt.", "r²SCAN+rVV10": 0.0, "HSE06-D3(BJ)": -0.16, "rev-vdW-DF2": 0.01, "RPBE": 0.51}], "agreement": {"margin": 0.03, "all methods but RPBE and ωB97M-V on a cluster": {"on_each_member's_sign": {"agree": 3, "disagree": 0, "too_close_to_tell": 1}, "on_each_pair's_order": {"agree": 6, "disagree": 0}}, "all methods": {"on_each_member's_sign": {"agree": 2, "disagree": 2}, "on_each_pair's_order": {"agree": 6, "disagree": 0}}, "HSE06-D3(BJ) against r²SCAN+rVV10": {"on_each_member's_sign": {"agree": 3, "disagree": 0, "too_close_to_tell": 1}, "on_each_pair's_order": {"agree": 6, "disagree": 0}, "mean_difference": -0.167, "mean_absolute_difference_as_percent_of_the_mean_size": 35.6, "mean_absolute_difference_in_changes_between_members_as_percent_of_their_mean_size": 11.2}, "rev-vdW-DF2 against r²SCAN+rVV10": {"on_each_member's_sign": {"agree": 3, "disagree": 0, "too_close_to_tell": 1}, "on_each_pair's_order": {"agree": 6, "disagree": 0}, "mean_difference": -0.01, "mean_absolute_difference_as_percent_of_the_mean_size": 11.7, "mean_absolute_difference_in_changes_between_members_as_percent_of_their_mean_size": 11.4}, "RPBE against r²SCAN+rVV10": {"on_each_member's_sign": {"agree": 2, "disagree": 1, "too_close_to_tell": 1}, "on_each_pair's_order": {"agree": 6, "disagree": 0}, "mean_difference": 0.573, "mean_absolute_difference_as_percent_of_the_mean_size": 121.8, "mean_absolute_difference_in_changes_between_members_as_percent_of_their_mean_size": 36.7}}}]}